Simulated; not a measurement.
{"reaction": "[SiO₂(OH)₂]²⁻ + H₄SiO₄ ⇌ [SiO(H₂SiO₄)(OH)₂]²⁻ + H₂O", "what": "Exchange of hydroxide, oxide or water for H₄SiO₄, to give Si(IV) with 1 × silicate, at a net charge of −2", "ligand": {"name": "silicate", "as_a_neutral_molecule": "H₄SiO₄", "SMILES_without_its_movable_protons,_and_with_its_donors_numbered": "[O-:1][Si]([O-:2])([O-:3])[O-:4]"}, "about": "An equilibrium in water at 25 °C and infinite dilution, of the sort that decides what wet etches, cleans and polishes dissolve and keep in solution. A complex here has one central atom, and is given in its lowest form found, with whatever number of bound waters that has. Ions and ligands are crossed to fill series, so many of these species would really precipitate, polymerise or react further, or form too slowly to be seen, and none of that is considered.", "series": ["Exchange of hydroxide, oxide or water for H₄SiO₄, to give M(IV) with 1 × silicate, at a net charge of −2", "Exchange of hydroxide, oxide or water for L, with a charge of 0, to give Si(IV) with 1 × L, at a net charge of −2", "Exchange of hydroxide, oxide or water for H₄SiO₄, to give Si(IV) with n × silicate, at a net charge of −2", "Exchange of hydroxide, oxide or water for H₄SiO₄, to give Si(IV) with 1 × silicate, at a net charge of q"], "method": {"solvent": "There are two models of the water, both inside a continuum. The fuller one gives each solute 12 explicit outer waters, beyond any that are bound to its centre. The other has no outer waters. The continuum has no hydrogen bonds, and hydrates small or highly charged ions too weakly, so without outer waters a reaction that neutralises charge is often too favourable by many powers of ten.", "structures": "The learned potential OrbMol-v2, with a cheap continuum and corrections from DFT, searched the number of bound waters, the donors, the protons' places, the shape and the conformation. The lowest forms were then relaxed in B3LYP-D4 by PySCF, in C-PCM water with SMD's radii, with def2-SVP on H to F, def2-TZVP on heavier atoms (less the main groups' f functions), and diffuse functions on N, chalcogens and halogens. They were ranked by their free energy in ωB97M-V, the main method, less 8 kJ/mol for each bound water, which is our estimate of its gain from outer waters. The lowest was given outer waters, as were any close second and any likely form with one or two more bound waters, which may last only among outer ones. The lowest of those was then taken, by that method and the potential's vibrations, or by DFT's own where those were in doubt. It's used in every method. The model with no outer waters uses the form from which that cluster was begun, which needn't be its own lowest. Except under its clusters, a species is described below as it is with no outer waters.", "outer_waters": "The learned potential searched about 250 arrangements of the outer waters on that form, and B3LYP-D4 relaxed the whole of the likeliest cluster in which the solute keeps its protons and ligands. Its vibrations are from one-sided differences of DFT's forces, less the potential's estimate of their anharmonic error. A solute X has the chemical potential of X(H₂O)₁₂, less that of (H₂O)₁₂ at a twelfth of the liquid's concentration. One minimum so stands for the liquid's many arrangements. Bound waters may come off as it relaxes, which leaves more than 12 outer ones, and those further ones are subtracted at water's own chemical potential. The solute's conformation isn't searched again among the waters, so it may keep an inner hydrogen bond that they would really open. A free ligand, or an ion with only water's ligands, usually has the mean of two or three independent searches. Any CCSD(T) value with outer waters is ωB97M-V's, plus what CCSD(T) changes in the reaction without them, in which each proton is for this counted as H₃O⁺ less H₂O. There is none if a species has another form among the waters.", "free_energies": "All methods share the terms for nuclear motion: a rigid rotor with B3LYP-D4's unscaled harmonic vibrations, from differences of its forces, with Grimme's free-rotor entropy for modes under about 100 cm⁻¹. Small imaginary wavenumbers, which waters' nearly free turns often give, count as real. The terms include the spin's multiplicity and the symmetry number, which for a complex and its clusters is that of its donors on the nearest ideal polyhedron, halved if it's chiral and its ligand isn't. A linear complex has the whole molecule's, if that is larger. Other forms, conformers and orbital degeneracy aren't counted. Solutes are at 1 mol/L, and water is the pure liquid.", "energies": "Final energies are single points by PySCF, in the def2-TZVPD basis with density fitting, in SMD's continuum of water at 25 °C, with SMD18's radii for Br and I and at least 2 Å for each metal. Elements past Kr have def2's scalar-relativistic core potentials, and there is no other relativity, no spin–orbit coupling and no counterpoise correction. The second continuum is C-PCM, with 1.2 times the van der Waals radii (1.32 Å for H, and at least 2.4 Å for metals) and no surface tensions. The values in a vacuum are on the same structures. There most ions with two or more negative charges don't bind their last electrons, which only the basis holds in. CCSD(T) is a composite estimate of its basis limit in a vacuum, with ωB97M-V's solvation energy added: Hartree–Fock in quadruple zeta, MP2's correlation extrapolated from triple and quadruple zeta (both by PySCF), and Psi4's DLPNO-CCSD(T) less its local MP2 in triple zeta, with its normal cut-offs, but for a tight one on pairs and looser ones on triples. The bases are jun-cc-pV(n+d)Z for H, B to F and Al to Cl, cc-pwCVnZ for the d block, and aug-cc-pwCVnZ less its highest diffuse shell for the heavier p block, with core potentials from Cu on. The d block's outer cores and the heavier p block's d shells are correlated, and other cores are frozen. On 14 small reactions of ours, the local approximation was 0.014 eV (0.6% of their mean size) from canonical CCSD(T) on average, and at most 0.04 eV (3%), and bound every complex a little too weakly.", "water": "With outer waters, a water molecule's chemical potential is the step from (H₂O)₁₂ to (H₂O)₁₃, by the means of about 16 searches of each. Without them, it's that of one molecule in the continuum, at 55.34 mol/L.", "properties": "Charges, spins and Wiberg's bond orders are of ωB97M-V's orbitals in SMD, in intrinsic atomic orbitals that are built on the free atoms' Hartree–Fock orbitals. The frontier levels are that calculation's too, where the lowest empty one is often a diffuse state, and the dipole is about the centre of mass.", "tests": "Of 464 species that were searched again with twice the starts, 13 came out over 14 kJ/mol lower with outer waters, which is 2.5 powers of ten in a constant, and 13 as much higher. The largest fall was 25 kJ/mol. Of 925 searches of outer waters on ions that had several, 1 ended over 25 kJ/mol above their middle one, or the lower of two. Such a stray is left out, but wouldn't be noticed in a complex with a ligand, which nearly always has only one. In 189 reactions with no outer waters, ωB97M-V/def2-QZVPPD was 2.9 kJ/mol from the main method on average (4.2% of their free energies' mean size). In 189 reactions with no outer waters, ωB97M-V by Psi4 was 0.9 kJ/mol from the main method on average (1.3% of their free energies' mean size).", "runs": "The runs below include those on rival forms, whose warnings needn't apply to the forms that are used."}, "results": [{"model": "with 12 outer waters", "equation": "[SiO₂(OH)₂]²⁻ + H₄SiO₄ ⇌ [SiO(H₂SiO₄)(OH)₂]²⁻ + H₂O", "known_error": "We found too few measured constants of this sort to check it. As a rough guide, this is the check of our binding constants. Against 553 binding constants that were measured, or follow from measured constants, ωB97M-V's values with 12 outer waters were 2.5 powers of ten off on average (50% of their mean size), with a mean error of +1.8.", "scatter": "Independent searches of one solute's outer waters scatter by about 6 kJ/mol, which here is a standard deviation of about 1.3 in the value.", "log₁₀ K of exchange": {"ωB97M-V": 2.6, "PBE0-D3(BJ)": 2.1, "r²SCAN-D4": 0.5, "CCSD(T)": 2.9}, "agreement": "The 4 methods agree in sign, and span 2.4, or 92% of ωB97M-V's value. They share the structures and the model of the water, whose errors aren't in that spread."}, {"model": "with no outer waters", "equation": "[SiO₂(OH)₂]²⁻ + H₄SiO₄ ⇌ [SiO(H₂SiO₄)(OH)₂]²⁻ + H₂O", "known_error": "We found too few measured constants of this sort to check it. As a rough guide, this is the check of our binding constants. Against 553 binding constants that were measured, or follow from measured constants, ωB97M-V's values with no outer waters were 9.3 powers of ten off on average (185% of their mean size), with a mean error of +9.3.", "log₁₀ K of exchange": {"ωB97M-V": 10.2, "PBE0-D3(BJ)": 10.6, "r²SCAN-D4": 10.7, "LC-ωPBE-D3(BJ)": 10.5, "CCSD(T)": 10.4}, "agreement": "The 5 methods agree in sign, and span 0.5, or 5% of ωB97M-V's value. They share the structures and the model of the water, whose errors aren't in that spread.", "in_another_continuum": {"ωB97M-V in C-PCM": 13.1}}], "free_energy's_parts_kJ_per_mol": {"ωB97M-V energy in a vacuum": -240.6, "ωB97M-V SMD solvation": 161.0, "B3LYP-D4 nuclear motion, with spin and symmetry": 21.5, "total with no outer waters": -58.1, "ωB97M-V change to the model with outer waters": 43.1, "total with 12 outer waters": -14.9}, "species": [{"species": "[SiO₂(OH)₂]²⁻", "spin": "singlet", "coordination_number": 4, "shape": "tetrahedral", "bonds_to_the_centre": [{"donor": "O", "B3LYP-D4_lengths_Å": [1.593, 1.598], "ωB97M-V_bond_orders": [1.0, 1.0]}, {"donor": "OH", "B3LYP-D4_lengths_Å": [1.719, 1.719], "ωB97M-V_bond_orders": [0.59, 0.59]}], "ωB97M-V_charges_e": {"Si": 1.77, "OH, on average": -0.59, "O, on average": -1.3}, "most_positive_proton": {"on": "O", "ωB97M-V_charge_e": 0.391, "B3LYP-D4_bond_length_Å": 0.967}, "ωB97M-V_levels_eV": {"highest filled": -8.659, "lowest empty": 0.927}, "ωB97M-V_dipole_D": 7.81, "ωB97M-V_SMD_solvation_energy_kJ_per_mol": -1032.9, "CCSD_T1_diagnostic": 0.0175, "B3LYP-D4_zero_point_energy_kJ_per_mol": 88.7, "symmetry_number": 2, "searched": {"relaxations by the learned potential": 264, "constitutions ranked by DFT": 9, "forms that DFT began to relax": 7}, "its_clusters_with_outer_waters": [{"hydrogen_bonds_given_to_the_outer_waters": 2, "hydrogen_bonds_taken_from_them": 8, "ωB97M-V_charge_on_them_e": -0.68, "B3LYP-D4_bonds_to_the_centre_Å": {"O": [1.605, 1.613], "OH": [1.678, 1.679]}, "ωB97M-V_chemical_potential_less_that_with_no_outer_waters_kJ_per_mol": -88.7}, {"hydrogen_bonds_given_to_the_outer_waters": 2, "hydrogen_bonds_taken_from_them": 8, "ωB97M-V_charge_on_them_e": -0.65, "B3LYP-D4_bonds_to_the_centre_Å": {"O": [1.605, 1.615], "OH": [1.678, 1.683]}, "ωB97M-V_chemical_potential_less_that_with_no_outer_waters_kJ_per_mol": -84.2}, {"hydrogen_bonds_given_to_the_outer_waters": 2, "hydrogen_bonds_taken_from_them": 8, "ωB97M-V_charge_on_them_e": -0.67, "B3LYP-D4_bonds_to_the_centre_Å": {"O": [1.61, 1.61], "OH": [1.667, 1.688]}, "ωB97M-V_chemical_potential_less_that_with_no_outer_waters_kJ_per_mol": -87.5}]}, {"species": "H₄SiO₄", "spin": "singlet", "the_ligands'_movable_protons_are_on": {"O": 4}, "most_positive_proton": {"on": "O", "ωB97M-V_charge_e": 0.428, "B3LYP-D4_bond_length_Å": 0.969}, "ωB97M-V_most_negative_donor's_charge_e": -0.92, "ωB97M-V_levels_eV": {"highest filled": -11.719, "lowest empty": 0.585}, "ωB97M-V_dipole_D": 0.04, "ωB97M-V_SMD_solvation_energy_kJ_per_mol": -61.8, "CCSD_T1_diagnostic": 0.011, "B3LYP-D4_zero_point_energy_kJ_per_mol": 146.7, "symmetry_number": 2, "searched": {"relaxations by the learned potential": 176, "constitutions ranked by DFT": 1, "forms that DFT began to relax": 5}, "its_clusters_with_outer_waters": [{"hydrogen_bonds_given_to_the_outer_waters": 4, "hydrogen_bonds_taken_from_them": 5, "ωB97M-V_charge_on_them_e": 0.13, "ωB97M-V_chemical_potential_less_that_with_no_outer_waters_kJ_per_mol": 3.9}, {"hydrogen_bonds_given_to_the_outer_waters": 4, "hydrogen_bonds_taken_from_them": 5, "ωB97M-V_charge_on_them_e": 0.13, "ωB97M-V_chemical_potential_less_that_with_no_outer_waters_kJ_per_mol": 3.7}, {"hydrogen_bonds_given_to_the_outer_waters": 4, "hydrogen_bonds_taken_from_them": 5, "ωB97M-V_charge_on_them_e": 0.12, "ωB97M-V_chemical_potential_less_that_with_no_outer_waters_kJ_per_mol": 6.5}]}, {"species": "[SiO(H₂SiO₄)(OH)₂]²⁻", "spin": "singlet", "coordination_number": 4, "shape": "tetrahedral", "bonds_to_the_centre": [{"donor": "O of H₂SiO₄", "B3LYP-D4_lengths_Å": [1.672], "ωB97M-V_bond_orders": [0.65]}, {"donor": "O", "B3LYP-D4_lengths_Å": [1.572], "ωB97M-V_bond_orders": [1.1]}, {"donor": "OH", "B3LYP-D4_lengths_Å": [1.666, 1.683], "ωB97M-V_bond_orders": [0.69, 0.65]}], "ωB97M-V_charges_e": {"Si": 1.85, "H₂SiO₄": -1.45, "O": -1.24, "OH, on average": -0.58}, "the_ligands'_movable_protons_are_on": {"O": 2}, "most_positive_proton": {"on": "O", "ωB97M-V_charge_e": 0.409, "B3LYP-D4_bond_length_Å": 0.968}, "ωB97M-V_levels_eV": {"highest filled": -9.464, "lowest empty": 0.753}, "ωB97M-V_dipole_D": 9.31, "ωB97M-V_SMD_solvation_energy_kJ_per_mol": -902.9, "CCSD_T1_diagnostic": 0.014, "B3LYP-D4_zero_point_energy_kJ_per_mol": 180.5, "symmetry_number": 1, "searched": {"relaxations by the learned potential": 660, "constitutions ranked by DFT": 47, "forms that DFT began to relax": 14}, "other_forms": [{"form": "[Si(H₂SiO₄)(OH)₄]²⁻", "spin": "singlet", "shape": "trigonal bipyramidal", "donors": {"O of H₂SiO₄": 1, "OH": 4}, "the_ligands'_movable_protons_are_on": {"O": 2}, "free_energy_above_it_with_no_outer_waters_kJ_per_mol": {"ωB97M-V": 22.5, "PBE0-D3(BJ)": 25.4, "r²SCAN-D4": 21.0, "LC-ωPBE-D3(BJ)": 24.4}}], "B3LYP-D4_harmonic_wavenumbers_cm⁻¹": "31 48 156 162 178 207 238 260 290 303 342 360 373 392 425 462 631 743 750 784 790 794 866 881 886 955 1015 1046 1222 3132 3816 3820 3822", "B3LYP-D4_atoms_Å": "Si 0.000 0.000 0.000; O 3.289 -0.715 0.084; Si 2.685 -0.435 -1.351; O 1.086 -0.026 -1.270; O 3.341 0.832 -2.212; O 2.849 -1.720 -2.409; O -0.961 1.243 -0.004; O 0.964 -0.179 1.347; O -0.831 -1.462 -0.077; H 4.288 0.772 -2.402; H 2.742 -2.596 -2.010; H 1.900 -0.401 1.068; H -1.663 -1.426 -0.570", "its_clusters_with_outer_waters": [{"hydrogen_bonds_given_to_the_outer_waters": 4, "hydrogen_bonds_taken_from_them": 9, "ωB97M-V_charge_on_them_e": -0.51, "B3LYP-D4_bonds_to_the_centre_Å": {"O of H₂SiO₄": [1.639], "O": [1.588], "OH": [1.648, 1.677]}, "ωB97M-V_chemical_potential_less_that_with_no_outer_waters_kJ_per_mol": -48.0}], "the_first_cluster's_B3LYP-D4_atoms_Å": "Si 0.000 0.000 0.000; O 3.791 -0.435 0.031; Si 2.851 -0.502 -1.256; O 1.330 0.031 -0.958; O 3.399 0.431 -2.502; O 2.724 -2.033 -1.886; O -1.186 0.904 -0.546; O 0.445 0.443 1.523; O -0.480 -1.606 0.065; H 4.380 0.610 -2.536; H 2.269 -2.692 -1.302; H 1.227 -0.030 1.906; H -1.418 -1.738 -0.187; O 1.973 0.649 -4.816; H 2.600 0.670 -5.554; H 2.538 0.625 -4.003; O 2.654 -0.938 2.346; H 3.150 -0.776 1.485; H 3.159 -0.467 3.025; O -2.805 2.047 1.175; H -2.163 1.650 0.504; H -3.209 2.803 0.726; O 5.894 3.176 -0.894; H 6.729 3.386 -0.452; H 5.315 2.790 -0.185; O -4.488 -0.092 1.460; H -5.402 0.193 1.315; H -3.947 0.738 1.394; O 4.212 2.031 0.908; H 4.568 1.946 1.805; H 4.058 1.088 0.595; O 1.306 -3.628 -0.194; H 0.899 -4.383 -0.645; H 0.576 -2.968 -0.081; O -3.126 -0.991 -0.856; H -2.509 -0.214 -0.858; H -3.701 -0.810 -0.081; O 6.046 0.902 -2.455; H 6.289 0.220 -1.785; H 6.063 1.749 -1.946; O 6.350 -0.911 -0.370; H 5.368 -0.794 -0.183; H 6.454 -1.843 -0.614; O 1.134 -1.993 -4.225; H 1.353 -1.091 -4.544; H 1.678 -2.078 -3.412; O -1.033 1.936 -2.982; H -1.952 2.085 -3.247; H -1.094 1.544 -2.061"}], "run_times": ["a search by a learned potential (OrbMol-v2, with a cheap continuum), with single points by B3LYP-D4 in C-PCM water in PySCF, 3 runs (3 to 13 atoms): 18 to 65 s each on 8 vCPUs (AMD EPYC, Intel Xeon).", "relaxation of the likeliest forms by B3LYP-D4 in C-PCM water, in PySCF, 4 runs (3 to 13 atoms): 17 to 154 s each on 4 vCPUs (AMD EPYC).", "a search by a learned potential (OrbMol-v2, with a cheap continuum), with single points and forces by B3LYP-D4 in C-PCM water in PySCF (13 atoms): 115 s on 8 vCPUs (AMD EPYC).", "vibrations by B3LYP-D4 in C-PCM water, in PySCF, 3 runs (3 to 9 atoms): 5 to 172 s each on 4 vCPUs (AMD EPYC).", "def2-TZVPD single points in PySCF, in four functionals in SMD water, and in ωB97M-V also in C-PCM and a vacuum, 15 runs (3 to 16 atoms): 11 to 349 s each on 4 vCPUs (AMD EPYC, Intel Xeon).", "a search for forms with more bound waters by a learned potential (OrbMol-v2, with a cheap continuum), with single points by B3LYP-D4 in C-PCM water in PySCF, 2 runs (13 to 19 atoms): 33 to 82 s each on 8 vCPUs (AMD EPYC).", "a search of outer waters by a learned potential (OrbMol-v2, with a cheap continuum), 7 runs (43 to 49 atoms): 693 to 1,041 s each on 32 vCPUs (AMD EPYC, Intel Xeon).", "relaxation with outer waters by B3LYP-D4 in C-PCM water, in PySCF, 7 runs (43 to 49 atoms): 342 to 1,036 s each on 16 vCPUs (AMD EPYC).", "vibrations with outer waters by B3LYP-D4 in C-PCM water, in PySCF, 8 runs (43 to 49 atoms): 1,294 to 2,026 s each on 32 vCPUs (AMD EPYC).", "def2-TZVPD single points in PySCF, in three functionals in SMD water, 7 runs (43 to 49 atoms): 539 to 1,046 s each on 16 vCPUs (AMD EPYC, Intel Xeon).", "a search by a learned potential (OrbMol-v2, with a cheap continuum), with single points by B3LYP-D4 in C-PCM water in PySCF (19 atoms): 217 s on 16 vCPUs (AMD EPYC).", "relaxation of the likeliest forms by B3LYP-D4 in C-PCM water, in PySCF, 2 runs (13 to 19 atoms): 176 to 438 s each on 8 vCPUs (Intel Xeon).", "a search by a learned potential (OrbMol-v2, with a cheap continuum), with single points and forces by B3LYP-D4 in C-PCM water in PySCF, 2 runs (19 atoms): 224 to 259 s each on 16 vCPUs (AMD EPYC).", "vibrations by B3LYP-D4 in C-PCM water, in PySCF, 2 runs (13 to 16 atoms): 148 to 210 s each on 16 vCPUs (AMD EPYC)."]}